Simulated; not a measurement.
{"formula": "Na3Cr2NpSe6", "space_group": "C2/m", "property": "Bader charges", "method": {"name": "r²SCAN, with Bader's analysis of the density", "program": "our DFT code", "known_error": "In our tests on over 100 crystals, our DFT code's and VASP's mean charges of an element differed by 0.01 e in the median, and by about 0.3 e at most, in perchlorates, where our DFT code's match a calculation with all the electrons."}, "notes": ["A Bader charge is not an oxidation state: in a salt it's usually smaller, and in an alloy it also counts how the atoms share the space.", "Our own script averages the atoms' charges, and gives any maximum of the density on a bond between two like atoms of a non-metal or metalloid to those atoms.", "The values leave out spin–orbit coupling.", "The remaining notes are on the crystal's structure and ground state.", "A partly filled 5f shell has several states in r²SCAN, and a calculation can end in one that is up to 0.1 eV per atom above the lowest, with another gap and another ranking of the magnetic orders.", "The ground state's moments on neptunium are the spins alone, without the orbital moments that spin–orbit coupling brings. The real moments on neptunium, and their order, may be quite different, or they may vanish.", "r²SCAN puts the filled 5f levels of neptunium too high and the empty ones too low, so the real gap may be much wider than r²SCAN's.", "With spin–orbit coupling a gap in r²SCAN is usually too narrow, so it needn't be nearer the real one than the gap without.", "r²SCAN can choose the wrong magnetic order, or give one to a crystal that really has none."], "values": {"mean_charges_e": {"Na": 0.85, "Cr": 1.27, "Np": 1.8, "Se": -1.15}, "mean_basin_volumes_Å3": {"Na": 9.6, "Cr": 11.4, "Np": 21.1, "Se": 33.4}}, "structure": {"cell": {"a": 6.742, "b": 11.68, "c": 7.3, "beta": 108.2}, "sites": [["Na", "2a", 0, 0, 0], ["Na", "4g", 0, 0.3407, 0], ["Cr", "4h", 0, 0.1674, 0.5], ["Np", "2d", 0, 0.5, 0.5], ["Se", "4i", 0.2087, 0, 0.7154], ["Se", "8j", 0.2454, 0.1821, 0.2846]], "relaxed_in": "r²SCAN", "starting_structure": "a calculated one from the Alexandria database"}, "ground_state": {"method": "r²SCAN", "program": "our DFT code", "energy_above_hull_meV_per_atom": 35, "magnetic_order": "ferromagnetic"}, "run_times": {"this_property": ["Our DFT code, r²SCAN single point with Bader charges (12 atoms, 180 k-points, spin-polarised): 58 s on 16 vCPUs (Intel Xeon)."]}}